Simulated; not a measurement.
{"formula": "TaVO4", "space_group": "P2/c", "property": "surface energy and band edges", "of": {"face": "(1 1 1)", "termination": "O, with O at 0.32 Å and O at 0.52 Å beneath it as cut"}, "method": {"name": "r²SCAN+U (U = 1 eV on V) on a slab, with HSE06 for the band edges that are marked so", "program": "dft", "known_error": "Magnets with a gap are untested, and on ten faces of other crystals ionisation energies were on average 0.8 eV too low in r²SCAN and 0.4 eV off in HSE06, and up to 1.7 and 1.1 too low. No slab in those tests had a U."}, "notes": ["The slab was started in the crystal's magnetic order, and no other was tried at the face.", "The band edges are the crystal's own, and leave out the face's states in the gap.", "The moments are sizes, for each element's outermost atoms, however deep those lie. Each is within a sphere whose radius is about 0.4 of its atom's shortest bond, so a change in that bond at the face changes the value by that alone.", "The cut breaks 8.8 V–O (2.00 to 2.01 Å) and 4.4 Ta–O (1.98 Å) bonds per nm², for the two new faces together.", "The slab is bare and stoichiometric. A learned potential (PET-OMat) chose its cut and starting positions, from which r²SCAN+U relaxed it, with its middle held. A reconstruction may have been missed.", "The values leave out spin–orbit coupling.", "The remaining notes are on the crystal's structure and ground state.", "In our tests on oxides, the gap in r²SCAN with a U missed measured ones by 0.5 eV on average, and was about as often too wide as too narrow.", "r²SCAN+U can choose the wrong magnetic order, or give one to a crystal that really has none."], "caution": "Some of these results are doubtful; see the notes after them.", "structure": {"cell": {"a": 4.642, "b": 5.591, "c": 5.062, "beta": 91.29}, "sites": [["Ta", "2e", 0, 0.1758, 0.25], ["V", "2f", 0.5, 0.6532, 0.25], ["O", "4g", 0.224, 0.1158, 0.5813], ["O", "4g", 0.2688, 0.3832, 0.091]], "relaxed_in": "r²SCAN+U (U = 1 eV on V)", "starting_structure": "a calculated one from the Alexandria database", "slab": {"atoms": 144, "thickness_A": 17.4, "surface_cell": {"a": 7.54, "b": 12.05, "gamma": 92.9}}}, "values": {"surface_energy_J_per_m2": 1.2, "ionisation_energy_eV": 5.76, "electron_affinity_eV": 4.24, "ionisation_energy_hse06_eV": 6.68, "electron_affinity_hse06_eV": 3.66, "gap_at_face_eV": 1.33, "filled_surface_states_above_valence_top_eV": 0.19, "tensile_surface_stress_averaged_over_directions_N_per_m": 2.7, "outer_atoms_move_out_from_slab_middle_A": {"O": -0.1}, "moment_within_spheres_of_topmost_atoms_μB": {"V": 1.49}, "their_moment_within_spheres_in_the_crystal_μB": {"V": 1.53}}, "ground_state": {"method": "r²SCAN+U", "program": "dft", "energy_above_hull_meV_per_atom": 0, "magnetic_order": "antiferromagnetic"}, "notes_on_the_results": {"notes": ["In HSE06 the crystal and the slab may have their open shells in different states, so its band edges are less sure.", "In the slab's middle, the orbitals that have a U started from the crystal's own filling. Near its faces they went on from a thinner slab's, which had started from that too. The free atoms were slightly shaken. Some or all of the outer V ions ended in another filling than the crystal's. The outer ions' other fillings weren't searched, and one may lie lower."]}, "run_times": {"this_property": ["The learned potential PET-OMat, first guess at the structure, which DFT may not use (24 atoms): 12 s on 4 vCPUs (AMD EPYC).", "The learned potential PET-OMat, screening and relaxations of candidate slabs, 4 runs: from 70 s (at most 96 atoms, 1 face) to 4.9 min (at most 200 atoms, 4 faces) on 16 vCPUs (AMD EPYC), summing to 13 min.", "r²SCAN+U relaxation in a fixed cell, 9 runs (spin-polarised): from 45 s (24 atoms, 54 k-points, 6 steps) to 17 min (144 atoms, 6 k-points, cell with vacuum, 7 steps) on 16 vCPUs, summing to 36 min.", "r²SCAN+U single point, 12 runs (spin-polarised): from 7 s (24 atoms, 60 k-points) to 3.5 min (96 atoms, 12 k-points, cell with vacuum) on 16 vCPUs, summing to 18 min.", "r²SCAN+U single point with band energies, 3 runs (spin-polarised, cell with vacuum): from 3.9 min (72 atoms, 12 k-points, bands at 22 k-points) to 9.8 min (144 atoms, 6 k-points, bands at 17 k-points) on 16 vCPUs (Intel Xeon), summing to 22 min.", "r²SCAN+U single point with band energies (24 atoms, 36 k-points, bands at 1 k-point, spin-polarised): 48 s on 4 vCPUs (Intel Xeon).", "HSE06 single point with band energies (24 atoms, 36 k-points, bands at 7 k-points, spin-polarised): 72 s on 16 vCPUs (Intel Xeon).", "HSE06 single point (96 atoms, 2 k-points, spin-polarised, cell with vacuum): 2.2 h on 32 vCPUs (Intel Xeon).", "HSE06 single point (48 atoms, 6 k-points, spin-polarised, cell with vacuum): 48 min on 16 vCPUs (Intel Xeon).", "HSE06 single point, unfinished (72 atoms, 6 k-points, spin-polarised, cell with vacuum): 15 h on 16 vCPUs (Intel Xeon).", "Together these used 347 vCPU-hours.", "These runs were for 3 cuts of its faces together."]}}